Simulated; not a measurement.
{"formula": "Ag2AlSbTe4", "space_group": "I-4", "property": "band gap", "method": {"name": "HSE06, without phonons or spin–orbit coupling, but for the values that name the coupling", "program": "dft", "known_error": "In our tests on 80 compounds of Cu or Ag, HSE06 missed the measured gap by 0.35 eV on average, and was usually too narrow."}, "notes": ["HSE06's band edges were sought on its k-mesh, at points where the ground state's bands lie at or near their edges, and where its own levels pointed to a narrower gap. So a place that symmetry doesn't fix is usually taken from those bands, and is only rough.", "The change that spin–orbit coupling makes to the gap is from HSE06 made self-consistent with it.", "Coordinates of k are in the reciprocal axes of the conventional cell."], "values": {"band_gap_eV": 1.1, "gap_type": "indirect", "valence_top_at": "near k = (0.09, 0.32, 0)", "conduction_bottom_at": "near k = (0, 0, 0.44)", "least_direct_gap_eV": 1.37, "least_direct_gap_at": "near k = (0.09, 0.35, 0)", "band_gap_with_spin_orbit_eV": 0.93, "least_direct_gap_with_spin_orbit_eV": 1.1}, "structure": {"cell": {"a": 6.465, "c": 12.782}, "sites": [["Ag", "2a", 0, 0, 0], ["Ag", "2c", 0, 0.5, 0.25], ["Al", "2b", 0, 0, 0.5], ["Sb", "2d", 0, 0.5, 0.75], ["Te", "8g", 0.2242, 0.2533, 0.3861]], "relaxed_in": "r²SCAN+rVV10", "starting_structure": "a calculated one from the Alexandria database"}, "ground_state": {"method": "r²SCAN+rVV10", "program": "dft", "energy_above_hull_meV_per_atom": 121, "band_gap_eV": 0.81, "band_gap_with_spin_orbit_eV": 0.66, "magnetic_order": "none"}, "run_times": {"this_property": ["HSE06 single point with band energies, 2 runs (8 atoms): 16 s (16 k-points, bands at 5 k-points) and 38 s (75 k-points, bands at 10 k-points) on 16 vCPUs (AMD EPYC).", "HSE06 single point (8 atoms, 75 k-points): 21 s on 16 vCPUs (AMD EPYC).", "HSE06+SOC single point with band energies (8 atoms, 16 k-points, bands at 5 k-points): 1.8 min on 16 vCPUs (AMD EPYC).", "Together these used 48 vCPU-minutes."]}}